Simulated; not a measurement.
{"formula": "La2Pt3ZnSi4", "space_group": "P-4m2", "property": "plasma frequency and Fermi velocity", "method": {"name": "r²SCAN", "program": "The DFT code and BoltzTraP2 26.3.1", "known_error": "In our tests on 28 metals, its plasma frequencies missed the measured ones by 13% in the median and were mostly too high, most of all in the magnets Fe and FeSn, at 1.7 and 2.6 times the measured."}, "notes": ["BoltzTraP2 interpolated the bands from 288 irreducible k-points. The sums over the Fermi surface are at 300 K, without spin–orbit coupling. The plasma frequency is Drude's, unscreened. All electrons are taken to have one mean free path λ, which isn't calculated. Correlations that make electrons heavier are left out."], "structure": {"cell": {"a": 4.271, "c": 10.035}, "sites": [["La", "2g", 0, 0.5, 0.2533], ["Pt", "1a", 0, 0, 0], ["Pt", "2g", 0, 0.5, 0.6182], ["Zn", "1b", 0.5, 0.5, 0], ["Si", "1c", 0.5, 0.5, 0.5], ["Si", "1d", 0, 0, 0.5], ["Si", "2g", 0, 0.5, 0.8643]], "relaxed_in": "r²SCAN", "starting_structure": "a calculated one from the Alexandria database"}, "values": {"plasma_frequency_eV": 4.65, "rms_fermi_velocity_1e5_m_per_s": 6.71, "resistivity_times_mean_free_path_1e-16_ohm_m2": 16.0, "lowest_plasma_frequency_eV": 2.53, "highest_plasma_frequency_eV": 5.4, "resistivity_times_mean_free_path_along_best_axis_1e-16_ohm_m2": 12.1, "resistivity_times_mean_free_path_along_worst_axis_1e-16_ohm_m2": 47.7}, "ground_state": {"method": "r²SCAN", "program": "dft", "energy_above_hull_meV_per_atom": 0, "magnetic_order": "none"}, "notes_on_the_results": {"notes": ["The plasma frequency is 5.40 eV in the ab plane and 2.53 along c, with a root mean square of 4.65. On their own k-mesh, these sums have 0.34 states per eV and atom at the Fermi level.", "The resistivity times λ is 12.1 × 10⁻¹⁶ Ω m² in the ab plane and 47.7 along c, with a harmonic mean of 16.0."]}, "run_times": {"this_property": ["r²SCAN single point with band energies (10 atoms, 256 k-points, bands at 50 k-points): 34 s on 4 vCPUs (AMD EPYC).", "r²SCAN single point with band energies, 4 runs (10 atoms, 256 k-points): from 13 s (bands at 126 k-points) to 32 s (bands at 320 k-points) on 16 vCPUs (AMD EPYC), summing to 1.7 min.", "BoltzTraP2, band interpolation and Boltzmann transport, 3 runs (10 atoms, 5 bands): from 5 s (50 irreducible k-points) to 7 s (288 irreducible k-points) on 4 vCPUs (AMD EPYC), summing to 17 s.", "Together these used 31 vCPU-minutes."]}}